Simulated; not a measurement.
{"formula": "NiIrPt2", "space_group": "Cmmm", "property": "magnetic ground state among collinear orders", "method": {"name": "r²SCAN", "program": "dft", "known_error": "On metals of V to Ni other than oxides and halides in our tests, it told rightly whether a magnet has a net moment or is an antiferromagnet in 82 of 96, made strong magnets' net moments 14% too large on average, and gave moments to 13 of 22 that have no magnetic order. Its competing phases and elements may have used any of our builds. Put on one zero, their energies agreed within 0.13 meV per atom in nine of ten, but about one magnetic run in fifty ended in another state."}, "notes": ["The moments are spins alone, and a site's is that within a sphere whose radius is about 0.4 of its atom's shortest bond.", "The values with spin–orbit coupling rest on a further run, with no atom moved and the spins started along c. All the others leave it out.", "Moments that are too large can reverse the polarisation's sign, as they do in iron.", "In our tests r²SCAN made most magnetic metals' net moments too large, a few by over half. A weak moment can be several times too large, and even a large one may not be real."], "caution": "Some of these results are doubtful; see the notes after them.", "values": {"magnetic_order": "ferromagnetic", "kind_of_order_is_decided_in_this_method": true, "net_moment_μB_per_formula_unit": 1.55, "magnetisation_T": 0.32, "site_moments_μB": {"Ni": 1.09, "Ir": 0.21, "Pt": 0.16}, "spin_polarisation_at_fermi_level_percent": -13, "with_spin_orbit": {"sizes_of_spin_moments_μB": {"Ni": 1.07, "Ir": 0.21, "Pt": 0.16}, "net_spin_moment_μB_per_formula_unit": 1.53}, "without_it_on_the_same_k_points": {"sizes_of_spin_moments_μB": {"Ni": 1.09, "Ir": 0.21, "Pt": 0.16}, "net_spin_moment_μB_per_formula_unit": 1.54}, "list_of_orders": [{"order": "parallel spins", "energy_meV_per_magnetic_atom": 0}, {"order": "spins opposed in none of the Ni–Ni pairs at 2.71 Å and half at 4.70 Å", "energy_meV_per_magnetic_atom": 37}, {"order": "spins opposed in none of the Ni–Ni pairs at 2.71 Å and 1/4 at 4.70 Å", "energy_meV_per_magnetic_atom": 39}, {"order": "spins opposed in half of the Ni–Ni pairs at 2.71 Å and half at 4.70 Å", "energy_meV_per_magnetic_atom": 50}, {"order": "spins opposed in all of the Ni–Ni pairs at 2.71 Å and half at 4.70 Å", "energy_meV_per_magnetic_atom": 65}]}, "structure": {"cell": {"a": 5.4, "b": 7.689, "c": 2.714}, "sites": [["Ni", "2a", 0, 0, 0], ["Ir", "2b", 0.5, 0, 0], ["Pt", "4f", 0.25, 0.25, 0.5]], "relaxed_in": "r²SCAN", "starting_structure": "a calculated one from the Alexandria database"}, "ground_state": {"method": "r²SCAN", "program": "dft", "energy_above_hull_meV_per_atom": 46}, "notes_on_the_results": {"notes": ["By their coarse meshes of k-points, the list's energies can be several meV off.", "The polarisation is averaged over about 0.1 eV, and is negative since it favours the minority spin.", "This is the lowest state found from 11 collinear starts. The list's distances and energies, per Ni, are from rougher runs with fewer k-points, on the structure relaxed from parallel spins. With the two compared states relaxed and with the full k-points, the best other state lies 33 meV per Ni higher. The list leaves out further states, from +54 up."]}}